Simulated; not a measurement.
{"formula": "AgBiMo2O8", "space_group": "I-4", "property": "effective masses", "method": {"name": "r²SCAN without spin–orbit coupling or phonons, as the bare bands' conductivity masses, averaged over each edge's carriers at 300 K", "program": "The DFT code and BoltzTraP2 26.3.1"}, "notes": ["A carrier's mass is the harmonic mean over directions.", "The distance to the next band is the least at one k-point, among the states within 0.1 eV of the edge.", "Spin–orbit coupling on its heavy atoms can change the masses markedly.", "Coordinates of k are in the reciprocal axes of the conventional cell.", "The remaining notes are on the crystal's structure and ground state.", "r²SCAN puts Cu's and Ag's filled d levels too high, so such a compound's gap is typically 0.8 to 1.5 eV too narrow, and can close.", "With spin–orbit coupling a gap in r²SCAN is usually too narrow, so it needn't be nearer the real one than the gap without."], "caution": "Some of these results are doubtful; see the notes after them.", "values": {"electron_mass_mₑ": 1.7, "electron_masses_by_direction_mₑ": {"in the ab plane": 1.2, "along c": 48}, "electron_density_of_states_mass_mₑ": 6.1, "effective_density_of_conduction_states_at_300_K_per_cm3": 3.8e+20, "conduction_bottom_at": "near k = (0.47, 0.01, 0)", "distance_to_the_next_conduction_band_eV": 0.5, "hole_mass_mₑ": 10, "hole_masses_by_direction_mₑ": {"in the ab plane": 8.0, "along c": 25}, "hole_density_of_states_mass_mₑ": 18, "effective_density_of_valence_states_at_300_K_per_cm3": 2e+21, "valence_top_at": "zone-boundary point k = (0, 0, 1)", "distance_to_the_next_valence_band_eV": 0.04}, "structure": {"cell": {"a": 5.286, "c": 11.486}, "sites": [["Ag", "2a", 0, 0, 0], ["Bi", "2c", 0, 0.5, 0.25], ["Mo", "2b", 0, 0, 0.5], ["Mo", "2d", 0, 0.5, 0.75], ["O", "8g", 0.1443, 0.238, 0.4126], ["O", "8g", 0.1559, 0.7398, 0.8319]], "relaxed_in": "r²SCAN", "starting_structure": "a calculated one from the Open Quantum Materials Database"}, "ground_state": {"method": "r²SCAN", "program": "dft", "energy_above_hull_meV_per_atom": 0, "magnetic_order": "none"}, "notes_on_the_results": {"on_the_method": {"known_error": "We have no test on bands as narrow as its holes', whose masses depend strongly on the functional, and whose real carriers often hop as small polarons."}}, "run_times": {"this_property": ["r²SCAN single point with band energies, 2 runs (12 atoms, 75 k-points): 11 s (bands at 2 k-points) and 22 s (bands at 67 k-points) on 4 vCPUs (AMD EPYC).", "r²SCAN single point with band energies, 4 runs (12 atoms, 75 k-points): from 14 s (bands at 258 k-points) to 24 s (bands at 320 k-points) on 16 vCPUs (AMD EPYC), summing to 78 s.", "BoltzTraP2, band interpolation and Boltzmann transport (12 atoms, 6 bands, 584 irreducible k-points): 8 s on 4 vCPUs (AMD EPYC).", "Together these used 24 vCPU-minutes."]}}